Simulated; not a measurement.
{"formula": "ZnSnP2", "space_group": "I-42d", "property": "the elastic constants, and the bulk, shear and Young's moduli", "method": {"name": "small strains, starting from the crystal as relaxed in AM05", "program": "VASP 6.6.1", "run_in": "AM05", "as_run": ["VASP strained the relaxed crystal, in AM05."], "in_general": "The cell is strained slightly along each independent direction, its atoms are relaxed, and the elastic constants are read from the stresses, in the ground state's own method and magnetic order. The moduli are Hill's means for a dense polycrystal at 0 K. They say how a perfect crystal gives at first, and nothing of when it yields or breaks. Our DFT code, VASP or ABINIT gives the forces and stresses, and our own scripts fit the constants to them. Outside our DFT code they also relax the atoms, and they correct VASP's stress for its cutoff."}, "notes": ["VASP strained the relaxed crystal, in AM05."], "values": {"bulk_modulus_in_GPa": 71, "shear_modulus_in_GPa": 41, "Young's_modulus_in_GPa": 104}, "structure": {"cell": {"a": 5.629, "c": 11.293}, "sites": [["Zn", "4a", 0, 0, 0], ["Sn", "4b", 0, 0, 0.5], ["P", "8d", 0.2265, 0.25, 0.125]], "relaxed_in": "AM05", "starting_structure": "a calculated one from the Materials Project"}, "notes_on_the_results": {"notes": ["Elastic constants in GPa (atoms relaxed under strains of about 1%, x along a and y in the plane of a and b): C₁₁ = 107, C₁₂ = 52.6, C₁₃ = 52.4, C₃₃ = 110, C₄₄ = 54.1, C₆₆ = 53.9.", "A polycrystal, by Hill's mean: bulk modulus 71.0 GPa, shear modulus 41.4 GPa, Young's modulus 104 GPa, Poisson's ratio 0.26."]}, "run_times": {"this_calculation": ["The learned potential PET-OMat, finite-difference Hessian to precondition DFT's relaxation, 4 runs (8 atoms): 11 to 12 s each on 4 vCPUs (AMD EPYC), summing to 46 s.", "VASP, AM05 relaxation in a fixed cell for the elastic constants, 4 runs (8 atoms, 288 k-points, 3 steps): 2.0 to 2.9 min each on 16 vCPUs, summing to 9.5 min.", "Together these used 2.6 vCPU-hours."]}}